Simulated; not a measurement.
{"series": "H that leaves one passivated site, to end in a back bond (at H114, a dangling bond on Si, backed by two Ge and one O) in a stack of HfO₂/SiO₂ on Si₀.₇₅Ge₀.₂₅(001), by the charge", "what_changes": "the charge", "about": "These values are gathered from the members' own records, and the series may have further members that aren't given here. A pair of members is compared in the methods that have both. The methods disagree on it if two put it in opposite orders, each by more than any stated margin, and it's otherwise too close to tell if one is within that margin. Signs are counted likewise. A percentage is null where the mean size is within the margin. Agreement between methods doesn't show that they're right.", "quantities": [{"quantity": "the top's height over the separated reactants, with the site neutral, any molecule in the gas and any carrier at the band edge of Si₀.₇₅Ge₀.₂₅, in eV", "methods_and_checks": [{"for": ["−1"], "about": "Plane-wave PAW DFT, with waves that fade out about a cutoff of 510 eV and end at 561, the one k-point (¼, ¼, ¼) and 0.01 eV of Gaussian smearing. A learned potential proposed each route, and r²SCAN and HSE06 each relaxed its ends and its elastic band, unless a member's note says otherwise. The other hybrids are single points on HSE06's path, and the other functionals on r²SCAN's. Each member has its own lowest route, so the partner atoms can differ, as well as what the series changes. A route has a start and an end. Each is this route's own local minimum, with the reactants or the products side by side, and their lowest form can lie well under it. Against 10 measured activation energies of H₂'s reaction with dangling bonds and of the H's loss, with zero-point terms, HSE06 was 0.35 eV off on average (16% of their size). That missed our marks, but beat predicting no change between like cases. The others' mean misses were: HISS 0.36 eV (17%), r²SCAN 0.39 eV (18%). At the Si and Ge of a channel, its barriers counted from H₂ in the gas were on average 0.33 eV too low (21%), and its energies to free an H atom 0.48 eV too high (18%). Some of the measured barriers count from H₂ dissolved in the oxide, which could move that first error by 0.1 eV (6%) either way. Those are all in Si, SiGe, SiC or SiO₂, and no other material's, passivant's or step's energy was checked. For HfO₂/SiO₂ on Si₀.₇₅Ge₀.₂₅(001), the HSE06 barrier for holes from amorphous HfO₂ into amorphous SiO₂, as a mean over its interfaces, is 0.54 eV (53%) under the median of 2 laboratories' measurements. "}, {"for": ["no added charge"], "about": "Plane-wave PAW DFT, with waves that fade out about a cutoff of 510 eV and end at 561, the one k-point (¼, ¼, ¼) and 0.01 eV of Gaussian smearing. A learned potential proposed each route, and r²SCAN and HSE06 each relaxed its ends and its elastic band, unless a member's note says otherwise. The other hybrids are single points on HSE06's path, and the other functionals on r²SCAN's. Each member has its own lowest route, so the partner atoms can differ, as well as what the series changes. A route has a start and an end. Each is this route's own local minimum, with the reactants or the products side by side, and their lowest form can lie well under it. Against 10 measured activation energies of H₂'s reaction with dangling bonds and of the H's loss, with zero-point terms, HSE06 was 0.35 eV off on average (16% of their size). That missed our marks, but beat predicting no change between like cases. The others' mean misses were: HISS 0.36 eV (17%), r²SCAN 0.39 eV (18%). At the Si and Ge of a channel, its barriers counted from H₂ in the gas were on average 0.33 eV too low (21%), and its energies to free an H atom 0.48 eV too high (18%). Some of the measured barriers count from H₂ dissolved in the oxide, which could move that first error by 0.1 eV (6%) either way. Those are all in Si, SiGe, SiC or SiO₂, and no other material's, passivant's or step's energy was checked."}], "members": [{"member": "−1", "note": "It breaks Si4–Ge10. It forms Ge10–H290.", "HSE06": 2.3, "HISS": 2.56, "r²SCAN": 2.28}, {"member": "no added charge", "note": "It breaks Si4–Ge10. It forms Ge10–H290.", "HSE06": 1.98, "HISS": 2.22, "r²SCAN": 1.89, "RPBE": 1.67}], "agreement": {"margin": 0.05, "all methods": {"on_each_member's_sign": {"agree": 2, "disagree": 0}, "on_each_pair's_order": {"agree": 1, "disagree": 0}}, "HISS against HSE06": {"on_each_member's_sign": {"agree": 2, "disagree": 0}, "on_each_pair's_order": {"agree": 1, "disagree": 0}, "mean_difference": 0.25, "mean_absolute_difference_as_percent_of_the_mean_size": 11.7, "mean_absolute_difference_in_changes_between_members_as_percent_of_their_mean_size": 6.3}, "r²SCAN against HSE06": {"on_each_member's_sign": {"agree": 2, "disagree": 0}, "on_each_pair's_order": {"agree": 1, "disagree": 0}, "mean_difference": -0.055, "mean_absolute_difference_as_percent_of_the_mean_size": 2.6, "mean_absolute_difference_in_changes_between_members_as_percent_of_their_mean_size": 21.9}}}, {"quantity": "the barrier from the start, in eV", "methods_and_checks": [{"for": ["no added charge"], "about": "Plane-wave PAW DFT, with waves that fade out about a cutoff of 510 eV and end at 561, the one k-point (¼, ¼, ¼) and 0.01 eV of Gaussian smearing. A learned potential proposed each route, and r²SCAN and HSE06 each relaxed its ends and its elastic band, unless a member's note says otherwise. The other hybrids are single points on HSE06's path, and the other functionals on r²SCAN's. Each member has its own lowest route, so the partner atoms can differ, as well as what the series changes. A route has a start and an end. Each is this route's own local minimum, with the reactants or the products side by side, and their lowest form can lie well under it. Against 10 measured activation energies of H₂'s reaction with dangling bonds and of the H's loss, with zero-point terms, HSE06 was 0.35 eV off on average (16% of their size). That missed our marks, but beat predicting no change between like cases. The others' mean misses were: HISS 0.36 eV (17%), r²SCAN 0.39 eV (18%). At the Si and Ge of a channel, its barriers counted from H₂ in the gas were on average 0.33 eV too low (21%), and its energies to free an H atom 0.48 eV too high (18%). Some of the measured barriers count from H₂ dissolved in the oxide, which could move that first error by 0.1 eV (6%) either way. Those are all in Si, SiGe, SiC or SiO₂, and no other material's, passivant's or step's energy was checked."}, {"for": ["+1"], "about": "Plane-wave PAW DFT, with waves that fade out about a cutoff of 510 eV and end at 561, the one k-point (¼, ¼, ¼) and 0.01 eV of Gaussian smearing. A learned potential proposed each route, and r²SCAN and HSE06 each relaxed its ends and its elastic band, unless a member's note says otherwise. The other hybrids are single points on HSE06's path, and the other functionals on r²SCAN's. Each member has its own lowest route, so the partner atoms can differ, as well as what the series changes. A route has a start and an end. Each is this route's own local minimum, with the reactants or the products side by side, and their lowest form can lie well under it. Against 10 measured activation energies of H₂'s reaction with dangling bonds and of the H's loss, with zero-point terms, HSE06 was 0.35 eV off on average (16% of their size). That missed our marks, but beat predicting no change between like cases. The others' mean misses were: HISS 0.36 eV (17%), r²SCAN 0.39 eV (18%). At the Si and Ge of a channel, its barriers counted from H₂ in the gas were on average 0.33 eV too low (21%), and its energies to free an H atom 0.48 eV too high (18%). Some of the measured barriers count from H₂ dissolved in the oxide, which could move that first error by 0.1 eV (6%) either way. Those are all in Si, SiGe, SiC or SiO₂, and no other material's, passivant's or step's energy was checked. For HfO₂/SiO₂ on Si₀.₇₅Ge₀.₂₅(001), the HSE06 barrier for holes from amorphous HfO₂ into amorphous SiO₂, as a mean over its interfaces, is 0.54 eV (53%) under the median of 2 laboratories' measurements. "}], "members": [{"member": "no added charge", "note": "It breaks Si4–Ge10. It forms Ge10–H290.", "HSE06": 1.98, "HISS": 2.22, "r²SCAN": 1.89, "RPBE": 1.67}, {"member": "+1", "note": "It breaks Si4–Ge10. It forms Ge10–H290. The hybrids' values are single points on r²SCAN's path. In HSE06, HISS and r²SCAN throughout the step a carrier stays in the stack's own bands, or on atoms further from the site, so the reacting atoms have another charge than the cell's, and the energies have no correction.", "HSE06": 1.98, "HISS": 2.18, "r²SCAN": 1.9}], "agreement": {"margin": 0.05, "all methods": {"on_each_member's_sign": {"agree": 2, "disagree": 0}, "on_each_pair's_order": {"agree": 0, "disagree": 0, "too_close_to_tell": 1}}, "HISS against HSE06": {"on_each_member's_sign": {"agree": 2, "disagree": 0}, "on_each_pair's_order": {"agree": 0, "disagree": 0, "too_close_to_tell": 1}, "mean_difference": 0.22, "mean_absolute_difference_as_percent_of_the_mean_size": 11.1, "mean_absolute_difference_in_changes_between_members_as_percent_of_their_mean_size": null}, "r²SCAN against HSE06": {"on_each_member's_sign": {"agree": 2, "disagree": 0}, "on_each_pair's_order": {"agree": 0, "disagree": 0, "too_close_to_tell": 1}, "mean_difference": -0.085, "mean_absolute_difference_as_percent_of_the_mean_size": 4.3, "mean_absolute_difference_in_changes_between_members_as_percent_of_their_mean_size": null}}}, {"quantity": "the reverse barrier, in eV", "methods_and_checks": [{"for": ["no added charge"], "about": "Plane-wave PAW DFT, with waves that fade out about a cutoff of 510 eV and end at 561, the one k-point (¼, ¼, ¼) and 0.01 eV of Gaussian smearing. A learned potential proposed each route, and r²SCAN and HSE06 each relaxed its ends and its elastic band, unless a member's note says otherwise. The other hybrids are single points on HSE06's path, and the other functionals on r²SCAN's. Each member has its own lowest route, so the partner atoms can differ, as well as what the series changes. A route has a start and an end. Each is this route's own local minimum, with the reactants or the products side by side, and their lowest form can lie well under it. Against 10 measured activation energies of H₂'s reaction with dangling bonds and of the H's loss, with zero-point terms, HSE06 was 0.35 eV off on average (16% of their size). That missed our marks, but beat predicting no change between like cases. The others' mean misses were: HISS 0.36 eV (17%), r²SCAN 0.39 eV (18%). At the Si and Ge of a channel, its barriers counted from H₂ in the gas were on average 0.33 eV too low (21%), and its energies to free an H atom 0.48 eV too high (18%). Some of the measured barriers count from H₂ dissolved in the oxide, which could move that first error by 0.1 eV (6%) either way. Those are all in Si, SiGe, SiC or SiO₂, and no other material's, passivant's or step's energy was checked."}, {"for": ["+1"], "about": "Plane-wave PAW DFT, with waves that fade out about a cutoff of 510 eV and end at 561, the one k-point (¼, ¼, ¼) and 0.01 eV of Gaussian smearing. A learned potential proposed each route, and r²SCAN and HSE06 each relaxed its ends and its elastic band, unless a member's note says otherwise. The other hybrids are single points on HSE06's path, and the other functionals on r²SCAN's. Each member has its own lowest route, so the partner atoms can differ, as well as what the series changes. A route has a start and an end. Each is this route's own local minimum, with the reactants or the products side by side, and their lowest form can lie well under it. Against 10 measured activation energies of H₂'s reaction with dangling bonds and of the H's loss, with zero-point terms, HSE06 was 0.35 eV off on average (16% of their size). That missed our marks, but beat predicting no change between like cases. The others' mean misses were: HISS 0.36 eV (17%), r²SCAN 0.39 eV (18%). At the Si and Ge of a channel, its barriers counted from H₂ in the gas were on average 0.33 eV too low (21%), and its energies to free an H atom 0.48 eV too high (18%). Some of the measured barriers count from H₂ dissolved in the oxide, which could move that first error by 0.1 eV (6%) either way. Those are all in Si, SiGe, SiC or SiO₂, and no other material's, passivant's or step's energy was checked. For HfO₂/SiO₂ on Si₀.₇₅Ge₀.₂₅(001), the HSE06 barrier for holes from amorphous HfO₂ into amorphous SiO₂, as a mean over its interfaces, is 0.54 eV (53%) under the median of 2 laboratories' measurements. "}], "members": [{"member": "no added charge", "note": "It breaks Si4–Ge10. It forms Ge10–H290.", "HSE06": 0.14, "HISS": 0.2, "r²SCAN": 0.12, "RPBE": 0.08}, {"member": "+1", "note": "It breaks Si4–Ge10. It forms Ge10–H290. The hybrids' values are single points on r²SCAN's path. In HSE06, HISS and r²SCAN throughout the step a carrier stays in the stack's own bands, or on atoms further from the site, so the reacting atoms have another charge than the cell's, and the energies have no correction.", "HSE06": 0.13, "HISS": 0.14, "r²SCAN": 0.11}], "agreement": {"margin": 0.05, "all methods": {"on_each_member's_sign": {"agree": 2, "disagree": 0}, "on_each_pair's_order": {"agree": 0, "disagree": 0, "too_close_to_tell": 1}}, "HISS against HSE06": {"on_each_member's_sign": {"agree": 2, "disagree": 0}, "on_each_pair's_order": {"agree": 0, "disagree": 0, "too_close_to_tell": 1}, "mean_difference": 0.035, "mean_absolute_difference_as_percent_of_the_mean_size": 25.9, "mean_absolute_difference_in_changes_between_members_as_percent_of_their_mean_size": null}, "r²SCAN against HSE06": {"on_each_member's_sign": {"agree": 2, "disagree": 0}, "on_each_pair's_order": {"agree": 0, "disagree": 0, "too_close_to_tell": 1}, "mean_difference": -0.02, "mean_absolute_difference_as_percent_of_the_mean_size": 14.8, "mean_absolute_difference_in_changes_between_members_as_percent_of_their_mean_size": null}}}, {"quantity": "the reaction energy, in eV", "methods_and_checks": [{"for": ["no added charge"], "about": "Plane-wave PAW DFT, with waves that fade out about a cutoff of 510 eV and end at 561, the one k-point (¼, ¼, ¼) and 0.01 eV of Gaussian smearing. A learned potential proposed each route, and r²SCAN and HSE06 each relaxed its ends and its elastic band, unless a member's note says otherwise. The other hybrids are single points on HSE06's path, and the other functionals on r²SCAN's. Each member has its own lowest route, so the partner atoms can differ, as well as what the series changes. A route has a start and an end. Each is this route's own local minimum, with the reactants or the products side by side, and their lowest form can lie well under it. Against 10 measured activation energies of H₂'s reaction with dangling bonds and of the H's loss, with zero-point terms, HSE06 was 0.35 eV off on average (16% of their size). That missed our marks, but beat predicting no change between like cases. The others' mean misses were: HISS 0.36 eV (17%), r²SCAN 0.39 eV (18%). At the Si and Ge of a channel, its barriers counted from H₂ in the gas were on average 0.33 eV too low (21%), and its energies to free an H atom 0.48 eV too high (18%). Some of the measured barriers count from H₂ dissolved in the oxide, which could move that first error by 0.1 eV (6%) either way. Those are all in Si, SiGe, SiC or SiO₂, and no other material's, passivant's or step's energy was checked."}, {"for": ["+1"], "about": "Plane-wave PAW DFT, with waves that fade out about a cutoff of 510 eV and end at 561, the one k-point (¼, ¼, ¼) and 0.01 eV of Gaussian smearing. A learned potential proposed each route, and r²SCAN and HSE06 each relaxed its ends and its elastic band, unless a member's note says otherwise. The other hybrids are single points on HSE06's path, and the other functionals on r²SCAN's. Each member has its own lowest route, so the partner atoms can differ, as well as what the series changes. A route has a start and an end. Each is this route's own local minimum, with the reactants or the products side by side, and their lowest form can lie well under it. Against 10 measured activation energies of H₂'s reaction with dangling bonds and of the H's loss, with zero-point terms, HSE06 was 0.35 eV off on average (16% of their size). That missed our marks, but beat predicting no change between like cases. The others' mean misses were: HISS 0.36 eV (17%), r²SCAN 0.39 eV (18%). At the Si and Ge of a channel, its barriers counted from H₂ in the gas were on average 0.33 eV too low (21%), and its energies to free an H atom 0.48 eV too high (18%). Some of the measured barriers count from H₂ dissolved in the oxide, which could move that first error by 0.1 eV (6%) either way. Those are all in Si, SiGe, SiC or SiO₂, and no other material's, passivant's or step's energy was checked. For HfO₂/SiO₂ on Si₀.₇₅Ge₀.₂₅(001), the HSE06 barrier for holes from amorphous HfO₂ into amorphous SiO₂, as a mean over its interfaces, is 0.54 eV (53%) under the median of 2 laboratories' measurements. "}], "members": [{"member": "no added charge", "note": "It breaks Si4–Ge10. It forms Ge10–H290.", "HSE06": 1.83, "HISS": 2.02, "r²SCAN": 1.77, "RPBE": 1.6}, {"member": "+1", "note": "It breaks Si4–Ge10. It forms Ge10–H290. The hybrids' values are single points on r²SCAN's path. In HSE06, HISS and r²SCAN throughout the step a carrier stays in the stack's own bands, or on atoms further from the site, so the reacting atoms have another charge than the cell's, and the energies have no correction.", "HSE06": 1.85, "HISS": 2.04, "r²SCAN": 1.79}], "agreement": {"margin": 0.05, "all methods": {"on_each_member's_sign": {"agree": 2, "disagree": 0}, "on_each_pair's_order": {"agree": 0, "disagree": 0, "too_close_to_tell": 1}}, "HISS against HSE06": {"on_each_member's_sign": {"agree": 2, "disagree": 0}, "on_each_pair's_order": {"agree": 0, "disagree": 0, "too_close_to_tell": 1}, "mean_difference": 0.19, "mean_absolute_difference_as_percent_of_the_mean_size": 10.3, "mean_absolute_difference_in_changes_between_members_as_percent_of_their_mean_size": null}, "r²SCAN against HSE06": {"on_each_member's_sign": {"agree": 2, "disagree": 0}, "on_each_pair's_order": {"agree": 0, "disagree": 0, "too_close_to_tell": 1}, "mean_difference": -0.06, "mean_absolute_difference_as_percent_of_the_mean_size": 3.3, "mean_absolute_difference_in_changes_between_members_as_percent_of_their_mean_size": null}}}]}